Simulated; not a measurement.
{"formula": "WSe2", "space_group": "P6_3/mmc", "property": "the optical frequencies, with the atoms that move in each", "method": {"name": "lattice dynamics at Γ, starting from the crystal as relaxed in vdW-DF3-opt2", "program": "VASP 6.6.1", "run_in": "vdW-DF3-opt2", "as_run": ["VASP calculated the vibrations at Γ from displacements in vdW-DF3-opt2, for the relaxed crystal."], "in_general": "The harmonic frequencies at the zone centre of the primitive cell are calculated in the ground state's own method and magnetic order, for a metal or an insulator. They leave out the longitudinal shift, anharmonicity and the rest of the zone, so they can't show that a crystal is stable. Against 15 or more crystals' measurements, r²SCAN's and HSE06's highest frequency was typically 2 or 3% off, more if soft. Our DFT code gives the force constants, or VASP the forces on displaced atoms, from which our own scripts take them. The scripts impose the crystal's symmetry and the acoustic sum rule, and find the modes."}, "notes": ["VASP calculated the vibrations at Γ from displacements in vdW-DF3-opt2, for the relaxed crystal."], "structure": {"cell": {"a": 3.296, "c": 13.033}, "sites": [["W", "2c", "1/3", "2/3", 0.25], ["Se", "4f", "1/3", "2/3", 0.6207]], "relaxed_in": "vdW-DF3-opt2", "starting_structure": "a measured one from the Crystallography Open Database"}, "values": {"lowest_optical_vibration_at_Γ_in_cm⁻¹": 23, "highest_vibration_at_Γ_without_the_longitudinal_shift_in_cm⁻¹": 301}, "notes_on_the_results": {"notes": ["Optical vibrations at Γ in cm⁻¹, each with the element that has the largest share of its kinetic energy: 23 (×2, 54% W), 39 (55% W), 169 (×2, 100% Se), 171 (×2, 100% Se), 239 (×2, 54% Se), 239 (×2, 54% Se), 242 (100% Se), 246 (100% Se), 299 (54% Se), 301 (55% Se). In a polar crystal these are the transverse frequencies.", "Each element's frequency in cm⁻¹, if one of its atoms moved in every primitive cell, all in step, with the other atoms held, as a root mean square over sites and directions: W 178 and Se 195. That leaves out the forces between an atom and its own copies, the nearest 3.3 Å away, so an atom that moved alone could be far faster. The root mean square of all the frequencies at Γ, with the three acoustic ones as zero, is 189 cm⁻¹."]}, "run_times": {"this_calculation": ["VASP, vdW-DF3-opt2 forces in one displaced cell for Γ phonons, 4 runs (6 atoms, 128 k-points): 34 s to 2.5 min each on 16 vCPUs, summing to 6.7 min."]}}